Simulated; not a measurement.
{"formula": "MgRh3Al2", "space_group": "P-3m1", "property": "relaxed structure and formation energy", "method": {"name": "r²SCAN", "program": "dft", "known_error": "On alloys and other crystals with few anions or none in our tests, it missed measured formation enthalpies by 0.05 eV per atom and volumes by 1.5% on average. Its competing phases and elements may have used any of our builds. Put on one zero, their energies agreed within 0.13 meV per atom in nine of ten, but about one magnetic run in fifty ended in another state."}, "notes": ["A learned potential took the relaxation's first steps, and DFT finished it. No distortion of lower symmetry was looked for, except any that an order of spins or orbitals brings, so the crystal may be unstable against one.", "The hull is built from a list of measured and predicted phases of these elements, in the same method. Most of those were relaxed by a learned potential and then loosely by DFT, which in a few left the potential's cell as it was.", "In our tests the cohesive energies of 22 transition metals missed by 0.4 eV per atom on average, and a compound carries its elements' errors in proportion.", "The states at the Fermi level are averaged over about 0.1 eV.", "A label such as Rh1 counts that element's sites, in the structure's order.", "The formation energy is relative to hcp Mg, fcc Rh and fcc Al."], "structure": {"cell": {"a": 4.249, "c": 10.415}, "sites": [["Mg", "2d", "1/3", "2/3", 0.1679], ["Rh", "2c", 0, 0, 0.2575], ["Rh", "2d", "1/3", "2/3", 0.4223], ["Rh", "2d", "1/3", "2/3", 0.9157], ["Al", "1a", 0, 0, 0], ["Al", "1b", 0, 0, 0.5], ["Al", "2d", "1/3", "2/3", 0.6684]], "relaxed_in": "r²SCAN", "before_relaxation": {"source": "a guess, made by putting other elements into another crystal's structure, and relaxing or resizing it with learned potentials", "space_group": "P-3m1", "cell": {"a": 4.252, "c": 10.424}, "sites": [["Mg", "2d", "1/3", "2/3", 0.1677], ["Rh", "2c", 0, 0, 0.2575], ["Rh", "2d", "1/3", "2/3", 0.4224], ["Rh", "2d", "1/3", "2/3", 0.9155], ["Al", "1a", 0, 0, 0], ["Al", "1b", 0, 0, 0.5], ["Al", "2d", "1/3", "2/3", 0.6689]]}}, "values": {"formation_energy_eV_per_atom": -1.011, "energy_above_hull_meV_per_atom": 0, "cohesive_energy_eV_per_atom": 5.21, "band_gap_eV": 0.0, "states_at_fermi_level_per_eV_per_atom": 0.21, "unenhanced_sommerfeld_coefficient_mJ_per_K2_per_mol_of_atoms": 0.49, "density_g_per_cm3": 7.89, "volume_Å3_per_atom": 13.57, "magnetic_order": "none", "dimensions_of_bonding": 3, "is_polar": false, "nearest_neighbours_Å": {"Rh–Al": 2.53, "Mg–Rh": 2.6}, "neighbours": {"Mg": "8 Rh at 2.60 to 2.65 Å and 6 Al (3 at 2.99 and 3 at 3.01 Å)", "Rh1": "5 Al (1 at 2.53, 3 at 2.57 and 1 at 2.68 Å), 3 Mg at 2.62 Å and 6 Rh (3 at 2.99 and 3 at 3.04 Å)", "Rh2": "7 Al (1 at 2.56, 3 at 2.58 and 3 at 2.63 Å), 1 Mg at 2.65 Å and 6 Rh (3 at 2.94 and 3 at 2.99 Å)", "Rh3": "4 Al (1 at 2.58 and 3 at 2.61 Å), 4 Mg (3 at 2.60 and 1 at 2.63 Å) and 6 Rh (3 at 3.02 and 3 at 3.04 Å)", "Al1": "8 Rh (6 at 2.61 and 2 at 2.68 Å) and 6 Mg at 3.01 Å", "Al2": "8 Rh (2 at 2.53 and 6 at 2.58 Å) and 6 Al at 3.02 Å", "Al3": "8 Rh at 2.56 to 2.63 Å, 3 Mg at 2.99 Å and 3 Al at 3.02 Å"}, "lowest_mixture_of_other_formulas": [{"formula": "MgRh4Al3", "space_group": "P4/mmm", "share_of_atoms": 0.667, "formation_energy_eV_per_atom": -1.063, "structure_is_from": "Alexandria"}, {"formula": "MgRh2Al", "space_group": "Fm-3m", "share_of_atoms": 0.333, "formation_energy_eV_per_atom": -0.892, "structure_is_from": "the Materials Project"}], "energy_above_that_mixture_meV_per_atom": -5}, "notes_on_the_results": {"notes": ["Another structure of this formula, one from OQMD in space group P4/mmm, lies 6 meV per atom above the crystal.", "The relaxed crystal is itself among the listed phases, one built by analogy with a form of Y₃MgAl₂.", "No lower state came from starting with parallel spins."]}, "run_times": {"relaxation_and_ground_state": ["The learned potential PET-MAD, first guess at the structure, which DFT may not use (12 atoms): 11 s on 4 vCPUs (Intel Xeon).", "r²SCAN single point, 5 runs (12 atoms): from 8 s (243 k-points, light settings) to 15 s (576 k-points) on 4 vCPUs (AMD EPYC), summing to 59 s.", "r²SCAN relaxation (12 atoms, 243 k-points, 4 steps): 7 s on 16 vCPUs (AMD EPYC).", "r²SCAN single point with band energies (12 atoms, 243 k-points, bands at 192 k-points): 10 s on 16 vCPUs (AMD EPYC).", "Together these used 9.2 vCPU-minutes."]}}